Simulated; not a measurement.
{"material": "amorphous Sn₇₃Ga₁₈Ge₉ oxide", "family": "amorphous oxide semiconductors", "design": {"base": "Sn", "second": "Ga", "second_percent": 18, "third": "Ge", "third_percent": 9, "fourth": null, "fourth_percent": 0}, "nominal_atomic_percent": {"Ga": 6.19, "Ge": 3.09, "O": 65.64, "Sn": 25.09}, "method": "One cell of this glass, which learned potentials quenched from the melt and DFT then relaxed. One cell's values scatter about the glass's. Springs kept the hot anions from pairing. So fast a quench leaves more disorder than a real glass has, and the composition may really crystallise or unmix. VASP then calculated the cells in r²SCAN+rVV10 at one k-point, without spin. A cell counts as relaxed if no force is over 0.15 eV/Å. A learned potential proposes how the ions follow a strain or a field, and directions in which it slides are pinned. That can leave one cell's modulus a fifth too high. The moduli are Voigt's averages, an upper bound. Neighbours are counted within 1.32 times the cation's usual distance to its three nearest anions, and their means are over the cations. The mean bond length averages each kind of bond's median. The formation energy is from the elements' crystals and molecules, whose runs had their own cutoff and k-meshes, with no correction. The electrons' responses are plain r²SCAN's. ε∞ is from our DFT code, by perturbation theory on a 3×3×3 mesh, with the cells as VASP had relaxed them. The ions' part of κ is VASP's, with Born charges from a finite field at one k-point. The spectrum is VASP's, of independent electrons on a 3×3×3 mesh, with the empty bands raised by HSE06's shift. Tauc's line is fitted where α is 30,000 to 200,000 per cm, and no gap is given where it ends well below the cells' lowest transitions. The index is at 633 nm, from our DFT code's ε∞, with that spectrum's dispersion.", "check_against_measurements": {"summary": "Against measurements on dense films and bulk glasses of oxides and oxynitrides, this method's mean error, and its root-mean-square error in a change, were: density 1% low and 5% (45 cases); Young's modulus 18% low and 21% (29 cases); index 1% high and 3% (34 cases); dielectric constant κ 3% low and 37% (76 cases); Tauc gap 13% low and 23% (31 cases, and 1 with no value). Over amorphous materials of all sorts, they were 1% high and 2% for 50 bond lengths, and 1% high and 13% for 53 coordination numbers. No formation energy or thermal conductivity was compared. Those cases had ε∞ from VASP's finite field at one k-point, so the index and κ with our DFT code's ε∞ haven't been compared with measurements.", "properties": {"density": {"bar": "met", "least_change_taken_as_resolved": "12%"}, "Young's modulus": {"bar": "missed, with an error in a change of 21% (23% among films), against a bar of 11% and 64% for predicting no change", "least_change_taken_as_resolved": "26%"}, "refractive index": {"bar": "missed, with an error in a change of 4.1% among films, against a bar of 3.5% and 19% for predicting no change", "least_change_taken_as_resolved": "7%"}, "dielectric constant κ": {"bar": "missed, with an error in a change of 37% (45% among films), against a bar of 15% and 90% for predicting no change", "least_change_taken_as_resolved": "57%"}, "mean bond length": {"bar": "missed, with an error in a change of 2.7% among films, against a bar of 2% and 22% for predicting no change", "least_change_taken_as_resolved": "4%"}, "mean coordination number": {"bar": "missed, with an error in a change of 13% (15% among films), against a bar of 10% and 69% for predicting no change", "least_change_taken_as_resolved": "17%"}}}, "atoms_in_the_cell": {"Ga": 6, "Ge": 3, "O": 65, "Sn": 25}, "density_g_per_cm3": 6.344, "youngs_modulus_gpa": 103.734, "mean_coordination": 5.676, "mean_bond_length_angstrom": 2.024, "formation_energy_ev_per_atom": -1.748, "static_dielectric_constant": 15.531, "refractive_index": 2.135, "bulk_modulus_gpa": 115.583, "shear_modulus_gpa": 38.408, "electronic_dielectric_constant": 4.313, "hse06_gap_between_levels_at_gamma_ev": 2.25, "failures": [], "structure_from_the_learned_potential": {"cubic_cell_side_angstrom": 10.706, "positions_angstrom": {"Ga": [[3.394, 10.344, 5.342], [1.524, 9.557, 3.299], [2.75, 4.686, 3.793], [1.373, 6.864, 1.895], [1.77, 9.854, 0.251], [9.282, 8.807, 1.77]], "Ge": [[8.941, 5.996, 2.634], [2.047, 5.029, 10.06], [4.149, 2.557, 10.232]], "O": [[10.15, 3.263, 5.959], [7.246, 5.943, 1.454], [9.322, 4.425, 1.83], [8.41, 10.53, 1.709], [10.026, 2.373, 9.083], [1.368, 4.063, 8.659], [10.379, 6.014, 6.915], [6.881, 2.531, 5.825], [4.58, 4.84, 6.975], [5.744, 7.574, 4.009], [7.14, 6.713, 6.075], [3.689, 4.373, 10.041], [1.321, 8.47, 6.149], [10.158, 6.972, 1.554], [6.383, 1.652, 2.132], [1.094, 7.639, 3.596], [0.907, 0.626, 7.12], [3.334, 10.106, 7.159], [1.836, 0.208, 1.822], [3.356, 2.344, 1.107], [6.039, 0.515, 7.78], [8.641, 7.975, 8.374], [3.019, 9.261, 9.611], [2.389, 8.511, 1.576], [6.896, 9.4, 6.417], [5.692, 2.878, 9.452], [5.425, 3.839, 2.246], [4.711, 0.894, 4.835], [9.78, 0.452, 5.383], [1.921, 5.459, 5.299], [4.44, 5.348, 4.315], [3.272, 1.741, 8.893], [2.274, 5.345, 2.229], [8.345, 7.7, 3.091], [1.823, 0.24, 4.635], [2.504, 6.22, 8.383], [4.72, 6.847, 1.375], [6.146, 8.852, 1.4], [0.209, 2.016, 3.423], [8.348, 2.431, 3.563], [9.243, 10.514, 8.177], [4.123, 7.783, 6.796], [9.766, 5.595, 4.193], [5.832, 8.893, 9.365], [7.442, 10.367, 4.167], [7.842, 3.177, 0.063], [10.366, 9.715, 3.052], [1.042, 3.792, 0.401], [7.426, 4.874, 3.712], [4.634, 10.643, 2.224], [6.601, 6.114, 9.121], [3.323, 8.994, 4.059], [10.08, 1.857, 1.004], [1.061, 0.639, 9.963], [7.694, 0.196, 10.048], [7.707, 4.402, 7.263], [9.498, 5.593, 9.537], [0.54, 8.507, 8.54], [2.798, 2.829, 3.543], [4.949, 0.757, 10.484], [9.467, 8.324, 5.638], [10.567, 9.335, 0.264], [1.316, 6.537, 10.636], [2.109, 2.782, 6.564], [8.354, 8.129, 0.166]], "Sn": [[6.506, 0.635, 5.742], [9.723, 3.768, 10.578], [2.426, 4.708, 7.054], [0.694, 1.79, 5.379], [5.132, 6.529, 5.805], [8.405, 3.678, 5.206], [1.281, 2.007, 8.474], [7.418, 9.663, 8.397], [0.263, 6.87, 5.22], [5.698, 5.754, 2.783], [2.459, 8.206, 7.861], [5.987, 4.392, 8.348], [4.407, 10.552, 8.794], [7.611, 8.381, 4.82], [10.141, 7.508, 9.972], [8.558, 6.148, 7.661], [6.472, 0.061, 0.973], [7.459, 3.387, 1.988], [9.696, 0.561, 10.165], [9.229, 0.631, 3.41], [10.458, 9.685, 6.808], [4.473, 1.873, 2.848], [1.314, 2.153, 1.748], [4.343, 8.664, 2.386], [6.483, 7.344, 0.052]]}}, "structure_relaxed_by_dft": {"cubic_cell_side_angstrom": 10.672, "positions_angstrom": {"Ga": [[3.406, 10.295, 5.327], [1.51, 9.513, 3.292], [2.744, 4.651, 3.805], [1.368, 6.829, 1.884], [1.761, 9.824, 0.247], [9.238, 8.776, 1.768]], "Ge": [[8.895, 5.969, 2.626], [2.062, 5.039, 10.013], [4.107, 2.531, 10.228]], "O": [[10.162, 3.248, 5.92], [7.2, 5.926, 1.439], [9.285, 4.405, 1.801], [8.358, 10.49, 1.708], [9.971, 2.378, 9.029], [1.382, 4.054, 8.619], [10.359, 5.983, 6.908], [6.904, 2.551, 5.785], [4.632, 4.78, 7.017], [5.716, 7.549, 4.009], [7.152, 6.668, 6.045], [3.694, 4.345, 10.032], [1.336, 8.434, 6.122], [10.114, 6.945, 1.546], [6.343, 1.681, 2.063], [1.074, 7.596, 3.586], [0.921, 0.62, 7.09], [3.337, 10.056, 7.14], [1.81, 0.207, 1.822], [3.309, 2.334, 1.141], [6.018, 0.526, 7.755], [8.61, 7.957, 8.342], [3.007, 9.227, 9.586], [2.379, 8.485, 1.578], [6.864, 9.364, 6.402], [5.652, 2.763, 9.413], [5.375, 3.841, 2.213], [4.709, 0.912, 4.842], [9.76, 0.467, 5.351], [1.937, 5.447, 5.317], [4.453, 5.285, 4.348], [3.238, 1.724, 8.874], [2.299, 5.319, 2.226], [8.301, 7.667, 3.083], [1.833, 0.227, 4.616], [2.536, 6.192, 8.385], [4.668, 6.82, 1.374], [6.111, 8.814, 1.397], [0.209, 2.029, 3.381], [8.307, 2.451, 3.499], [9.211, 10.482, 8.143], [4.136, 7.728, 6.798], [9.735, 5.549, 4.188], [5.798, 8.855, 9.334], [7.412, 10.353, 4.153], [7.745, 3.349, 10.623], [10.321, 9.69, 3.044], [1.025, 3.785, 0.38], [7.395, 4.89, 3.685], [4.623, 10.606, 2.281], [6.564, 6.095, 9.091], [3.315, 8.921, 4.074], [9.958, 1.867, 0.985], [1.056, 0.7, 9.978], [7.645, 0.22, 10.008], [7.73, 4.359, 7.28], [9.48, 5.602, 9.491], [0.543, 8.486, 8.507], [2.801, 2.8, 3.618], [4.875, 0.711, 10.492], [9.439, 8.292, 5.612], [10.522, 9.323, 0.249], [1.312, 6.534, 10.599], [2.146, 2.761, 6.535], [8.31, 8.106, 0.153]], "Sn": [[6.503, 0.661, 5.736], [9.675, 3.793, 10.502], [2.507, 4.669, 7.047], [0.742, 1.791, 5.327], [5.153, 6.466, 5.826], [8.433, 3.697, 5.136], [1.259, 2.014, 8.43], [7.385, 9.633, 8.373], [0.275, 6.829, 5.22], [5.654, 5.738, 2.781], [2.463, 8.169, 7.84], [6.06, 4.31, 8.405], [4.385, 10.53, 8.768], [7.582, 8.367, 4.801], [10.101, 7.507, 9.928], [8.536, 6.134, 7.627], [6.44, 0.05, 0.976], [7.408, 3.408, 1.912], [9.647, 0.567, 10.11], [9.191, 0.651, 3.385], [10.434, 9.663, 6.763], [4.451, 1.873, 2.871], [1.264, 2.134, 1.679], [4.327, 8.628, 2.399], [6.442, 7.315, 0.048]]}}, "run_times": ["r²SCAN response to a field in our DFT code, 4 runs (99 atoms): 27 to 32 s each on one H100."]}